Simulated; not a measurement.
{"formula": "InSn2I5", "space_group": "I4/mcm", "property": "relaxed structure and formation energy", "method": {"name": "r²SCAN+rVV10", "program": "our DFT code", "known_error": "On compounds with a large volume per atom in our tests, it missed measured formation enthalpies by 0.06 eV per atom and volumes by 1.7% on average. Its competing phases and elements may have used any of our builds. Put on one zero, their energies agreed within 0.13 meV per atom in nine of ten, but about one magnetic run in fifty ended in another state."}, "notes": ["A learned potential took the relaxation's first steps, and DFT finished it. No distortion of lower symmetry was looked for, except any that an order of spins or orbitals brings, so the crystal may be unstable against one.", "The values with spin–orbit coupling rest on a further run, with no atom moved. All the others leave it out. In our tests on six compounds, our DFT code and VASP differed by 0.01 eV per atom on average in the coupling's effect on the formation energy.", "The hull is built from a list of measured and predicted phases of these elements, in the same method. Most of those were relaxed by a learned potential and then loosely by DFT, which in a few left the potential's cell as it was.", "A label such as I1 counts that element's sites, in the structure's order.", "The formation energy is relative to fcc In, grey Sn and solid I₂.", "Our list of phases has no other structure of this formula, so none was compared.", "The gap of a halide in r²SCAN+rVV10 is typically 25 to 35% too narrow, by our tests.", "With spin–orbit coupling a gap in r²SCAN+rVV10 is usually too narrow, so it needn't be nearer the real one than the gap without."], "structure": {"cell": {"a": 8.766, "c": 15.226}, "sites": [["In", "4a", 0, 0, 0.25], ["Sn", "8h", 0.1724, 0.6724, 0], ["I", "4c", 0, 0, 0], ["I", "16l", 0.159, 0.659, 0.3584]], "relaxed_in": "r²SCAN+rVV10", "before_relaxation": {"source": "a calculated one from the Materials Project", "space_group": "I4/mcm", "cell": {"a": 8.922, "c": 15.654}, "sites": [["In", "4a", 0, 0, 0.25], ["Sn", "8h", 0.1717, 0.6717, 0], ["I", "4c", 0, 0, 0], ["I", "16l", 0.1594, 0.6594, 0.3621]]}}, "values": {"formation_energy_eV_per_atom": -0.511, "energy_above_hull_meV_per_atom": 12, "cohesive_energy_eV_per_atom": 2.62, "band_gap_eV": 1.45, "gap_is_direct": false, "least_direct_gap_eV": 1.59, "density_g_per_cm3": 5.6, "volume_Å3_per_atom": 36.56, "magnetic_order": "none", "formation_energy_with_spin_orbit_eV_per_atom": -0.492, "band_gap_with_spin_orbit_eV": 1.34, "least_direct_gap_with_spin_orbit_eV": 1.49, "dimensions_of_bonding": 3, "is_polar": false, "nearest_neighbours_Å": {"Sn–I": 3.0, "In–I": 3.69}, "neighbours": {"In": "10 I (8 at 3.69 and 2 at 3.81 Å)", "Sn": "8 I (2 at 3.00, 2 at 3.25 and 4 at 3.62 Å)", "I1": "4 Sn at 3.25 Å and 2 In at 3.81 Å", "I2": "3 Sn (1 at 3.00 and 2 at 3.62 Å) and 2 In at 3.69 Å"}, "lowest_mixture_of_other_formulas": [{"formula": "SnI2", "space_group": "P3m1", "share_of_atoms": 0.75, "formation_energy_eV_per_atom": -0.523, "structure_is_by_analogy": true}, {"formula": "InI", "space_group": "Cmcm", "share_of_atoms": 0.25, "formation_energy_eV_per_atom": -0.522, "structure_is_from": "the Materials Project"}], "energy_above_that_mixture_meV_per_atom": 12}, "notes_on_the_results": {"notes": ["Through its 10 I, In shares faces with 8 Sn, edges with 4 In, and corners with 2 In and 8 Sn. Through its 8 I, Sn shares faces with 4 In and 5 Sn, and corners with 4 In and 2 Sn.", "No moments survive from a start with parallel spins.", "The band gap is indirect, from a point near k = (0.63, 0.01, 0) to the zone-boundary point k = (0, 0, 1). At their nearest, the two edges' k-points lie 0.27 Å⁻¹ apart. The least direct gap lies at Γ. Here k is in the reciprocal axes of the conventional cell."]}, "run_times": {"relaxation_and_ground_state": ["Our DFT code, r²SCAN+rVV10 single point, 2 runs (16 atoms, 16 k-points): 15 s and 28 s (spin-polarised) on 4 vCPUs (AMD EPYC).", "Our DFT code, r²SCAN+rVV10 relaxation (16 atoms, 16 k-points, 8 steps): 43 s on 4 vCPUs (AMD EPYC).", "Our DFT code, r²SCAN+rVV10 relaxation (16 atoms, 75 k-points, 2 steps): 9 s on 16 vCPUs (AMD EPYC).", "Our DFT code, r²SCAN+rVV10 single point with band energies, 4 runs (16 atoms, 16 k-points): from 11 s (bands at 15 k-points) to 27 s (bands at 27 k-points) on 16 vCPUs, summing to 68 s.", "Our DFT code, r²SCAN+rVV10+SOC single point with band energies, 2 runs (16 atoms, 16 k-points): 21 s (bands at 9 k-points) and 54 s (with a search for the band edges over many further k-points) on 16 vCPUs (AMD EPYC).", "Together these used 46 vCPU-minutes."]}}